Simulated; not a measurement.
{"layers_of": "C", "formula": "C", "series": "Only the coverage changes.", "face": "θ-CuAl₂(101)", "about": "Part of a network of reactions for the thermal atomic layer deposition of CuAl2 on itself. The slab was cut from the crystal at rev-vdW-DF2's lattice (a = 6.044, c = 4.870 Å), and is 6.3 Å thick, with its lowest 42% of atoms held and Al and Cu outermost. In rev-vdW-DF2 its surface energy is 20% above that of the lowest face that was tried, (001), at chemical potentials midway between those of the film's equilibria with its two neighbouring solids. In rev-vdW-DF2's tests of this slab with Cl, CO and an adatom, a finer k-mesh than the energies' moved an energy of adsorption by up to 0.03 eV (2.5%), a wider cell (where the site was the same) by 0.01 eV (1.1%), and more held layers by 0.11 eV (10.4%), where the percentages are of those energies' mean size. By rev-vdW-DF2's static energies this ending would take up more Al even at the film's Al-poor limit, so a lone fragment here binds to a face that would probably be partly covered. The film is taken to be this form of the crystal, though it may grow in another, or be amorphous.", "method": "Plane-wave PAW DFT in our DFT code. rev-vdW-DF2 made the structures and vibrations, from starts that learned potentials proposed, and r²SCAN+rVV10, optB88-vdW and RPBE are single points on those structures. optB88-vdW is close kin to rev-vdW-DF2, so their agreement shows little. RPBE has no dispersion, so it binds large fragments too weakly, to the slab and to each other. A star marks what is adsorbed. Energies are electronic, with no zero-point energy unless they say so. PET-MAD ran with D3 dispersion. The slab is Al48Cu24, with its lowest 30 atoms held, in a cell of 1.41 nm² by 20 Å, with a dipole correction. Its k-mesh is 2×2 shifted for structures and 3×3 shifted for energies, which are extrapolated from a Gaussian smearing of 0.2 eV. Each energy had a search for lower electronic states. rev-vdW-DF2's also tested for a magnet, and the other methods have spin only where it found one. Each layer is the lowest that was found with every copy whole and touching the slab, and with no atom of the slab over about 1.8 Å from its site. It has to repeat with the cell, so an order that doesn't fit is missed. Copies may not come within bonding distance, of about 1.25 single bonds, except by metal, Si or B atoms, or as bare P. Nothing here tests a layer against breaking up, or against a compound of the film.", "known_errors": ["Against 9 binding energies of H, O and small molecules on Ru, Rh and Ir, derived from measurements, the mean absolute error was 0.33 eV (29% of the mean size) in rev-vdW-DF2, 0.49 (43%) in r²SCAN+rVV10, 0.33 (29%) in optB88-vdW and 0.29 (25%) in RPBE. In rev-vdW-DF2, all of them were too strong. RPBE's error is mostly that of NH₃ and two alkanes, which it binds too weakly or not at all. In rev-vdW-DF2, 7 differences between them of over 0.2 eV (0.61 on average) were 25% off, and 100% had the right sign. So rev-vdW-DF2 missed our pass mark (0.2 eV and 25%, with differences under 50% off and 85% right in sign). Trends between faces are barely tested. No measured case had a halogen, a precursor or a large ligand, or was on Mo or a compound.", "Against the 7 densest layers seen in vacuum on Ru and Rh, the mean absolute error was 0.10 of a layer (17% of the mean size) in rev-vdW-DF2, 0.14 (23%) in r²SCAN+rVV10, 0.10 (17%) in optB88-vdW and 0.08 (14%) in RPBE. Ours end where one more molecule binds by under 30 kT, partly at assumed temperatures, and Cl's and Br's were 56% and 31% too dense in rev-vdW-DF2, though slow sticking may limit the measured ones. Against 2 measured falls of binding with coverage on Ru, the mean absolute error was 0.18 eV (41% of the mean size) in rev-vdW-DF2, 0.15 (34%) in r²SCAN+rVV10, 0.18 (40%) in optB88-vdW and 0.07 (16%) in RPBE. So rev-vdW-DF2 met our pass mark (20% in the layers, and 0.2 eV and 50% in the falls). No measured case was of a large ligand, or on Mo or a compound.", "For 42 random fragments and faces, a search twice as long from another seed differed by 0.010 eV a copy on average over 216 counts (4% of their mean change with coverage), and 0.24 at worst, where no atom of the slab had moved by over 0.8 Å. Where one had, it was 0.037 eV a copy on average over 69 counts (11% of their mean change with coverage), and 0.23 at worst.", "In 54 random cases with no spin in the narrower cells, VASP's r²SCAN+rVV10 gave the changes in a copy's mean energy with coverage within 0.011 eV of this program's on average (2.4% of their mean size), and 0.05 eV at worst."], "search": "At each count the learned potential PET-MAD began 64 to 112 relaxations, of ordered and random arrangements and of changes to the lowest. Another learned potential also ranked the lowest, with short anneals. DFT relaxed up to 4 of each count, and a lower one may exist.", "reaction": "CH4(g) → C* + 2 H2(g)", "how_to_read": "A further copy's energy is the mean for those added since the row before. Structures have z from the clean slab's highest atom. Only the last listed copy vibrates, with everything else still, and it needn't be a typical one.", "clean_face_in_rev-vdW-DF2": {"sides_Å": [[12.09, 0.0], [-3.02, 11.64]], "repeats_of_its_smallest_cell": 6, "work_function_eV": 4.6, "highest_atoms_Å": "Cu -0.02 5.92 -2.20; Cu 6.03 5.92 -2.20; Cu 3.01 2.04 -2.20; Cu 9.05 2.04 -2.20; Cu 9.05 9.81 -2.20; Cu 3.01 9.81 -2.20; Al 10.03 4.37 -1.84; Al 3.99 4.37 -1.84; Al 0.96 0.49 -1.84; Al 7.01 0.49 -1.84; Al 7.01 8.26 -1.84; Al 0.96 8.26 -1.84; Al 2.02 5.88 -0.70; Al 8.06 5.88 -0.70; Al 5.04 2.00 -0.70; Al 11.09 1.99 -0.70; Al -1.00 9.76 -0.70; Al 5.04 9.76 -0.70; Cu 0.02 4.31 -0.32; Cu 6.06 4.31 -0.31; Cu 3.04 0.43 -0.31; Cu 9.08 0.42 -0.32; Cu 9.08 8.19 -0.32; Cu 3.04 8.19 -0.32; Al 4.68 6.40 0.00; Al -1.36 6.40 0.00; Al 7.71 2.52 0.00; Al 1.66 2.52 0.00; Al 1.66 10.29 0.00; Al 7.71 10.28 0.00"}, "layers": [{"copies": 1, "per_nm²": 0.7, "each_further_copy_eV": {"rev-vdW-DF2": 2.19, "r²SCAN+rVV10": 2.41, "optB88-vdW": 2.12, "RPBE": 2.52, "range": "0.40 eV, 17% of their mean size (0.29 eV without RPBE)", "signs": "agree"}, "in_rev-vdW-DF2": {"copies_by_their_bonds": {"C to 4 Al and 1 Cu": 1}, "bonds_to_the_slab_Å": {"C–Al": "2.00 to 2.08", "C–Cu": "2.34"}, "mean_bader_charge_e": -2.64, "work_function_eV": 4.56, "largest_move_of_a_slab_atom_Å": 0.9, "the_last_copy's_wavenumbers_cm-1": "366 475 607", "structure_Å": "C 6.62 8.56 -0.09"}}, {"copies": 3, "per_nm²": 2.1, "mean_of_all_copies_eV": {"rev-vdW-DF2": 2.08, "r²SCAN+rVV10": 2.24, "optB88-vdW": 1.98, "RPBE": 2.47}, "in_rev-vdW-DF2": {"copies_by_their_bonds": {"C to 4 Al and 1 Cu": 2, "C to 4 Al": 1}, "bonds_to_the_slab_Å": {"C–Al": "1.97 to 2.17", "C–Cu": "2.03 to 2.18"}, "to_the_nearest_other_copy_Å": "3.40 to 5.41", "mean_bader_charge_e": -2.62, "work_function_eV": 4.46, "largest_move_of_a_slab_atom_Å": 0.98, "the_last_copy_is_bonded": "C to 4 Al", "the_last_copy's_wavenumbers_cm-1": "387 489 678", "structure_Å": "C 0.75 8.47 -0.10; C 6.62 10.18 -0.71; C 0.05 0.76 -0.10"}}, {"copies": 6, "per_nm²": 4.3, "mean_of_all_copies_eV": {"rev-vdW-DF2": 2.03, "r²SCAN+rVV10": 2.19, "optB88-vdW": 1.92, "RPBE": 2.44}, "in_rev-vdW-DF2": {"copies_by_their_bonds": {"C to 4 Al and 1 Cu": 4, "C to 6 Al": 1, "C to 4 Al": 1}, "bonds_to_the_slab_Å": {"C–Al": "1.97 to 2.28", "C–Cu": "2.02 to 2.28"}, "to_the_nearest_other_copy_Å": "3.14 to 3.55", "copies_under_a_slab_atom": 1, "mean_bader_charge_e": -2.69, "work_function_eV": 4.3, "largest_move_of_a_slab_atom_Å": 1.05, "the_last_copy_is_bonded": "C to 4 Al", "the_last_copy's_wavenumbers_cm-1": "408 477 683", "structure_Å": "C 2.74 6.37 -1.78; C 0.59 0.58 -0.11; C 1.05 8.33 0.00; C 6.49 2.49 -0.73; C 6.80 10.20 -0.67; C 9.13 4.55 -0.07"}}, {"copies": 9, "per_nm²": 6.4, "mean_of_all_copies_eV": {"rev-vdW-DF2": 2.04, "r²SCAN+rVV10": 2.19, "optB88-vdW": 1.93, "RPBE": 2.45}, "in_rev-vdW-DF2": {"copies_by_their_bonds": {"C to 4 Al and 1 Cu": 6, "C to 3 Al and 2 Cu": 1, "C to 5 Al": 1, "C to 3 Al and 1 Cu": 1}, "bonds_to_the_slab_Å": {"C–Al": "1.94 to 2.17", "C–Cu": "1.93 to 2.27"}, "to_the_nearest_other_copy_Å": "3.00 to 3.50", "copies_under_a_slab_atom": 2, "mean_bader_charge_e": -2.59, "work_function_eV": 4.16, "largest_move_of_a_slab_atom_Å": 1.33, "the_last_copy_is_bonded": "C to 4 Al and 1 Cu", "the_last_copy's_wavenumbers_cm-1": "378 588 642", "structure_Å": "C 0.87 8.51 -0.10; C 9.94 2.60 -0.30; C 2.66 6.44 -2.06; C 6.61 2.53 -0.95; C 6.71 10.44 -0.48; C 4.82 8.08 -0.05; C 0.69 0.45 -0.02; C 3.24 11.20 -0.47; C 3.77 4.71 0.13"}}, {"copies": 12, "per_nm²": 8.5, "mean_of_all_copies_eV": {"rev-vdW-DF2": 2.0, "r²SCAN+rVV10": 2.15, "optB88-vdW": 1.89, "RPBE": 2.41}, "in_rev-vdW-DF2": {"copies_by_their_bonds": {"C to 4 Al and 1 Cu": 6, "C to 3 Al and 1 Cu": 3, "C to 3 Al and 2 Cu": 1, "C to 4 Al and 2 Cu": 1, "C to 5 Al": 1}, "bonds_to_the_slab_Å": {"C–Al": "1.91 to 2.16", "C–Cu": "1.93 to 2.27"}, "to_the_nearest_other_copy_Å": "2.97 to 3.52", "copies_under_a_slab_atom": 3, "mean_bader_charge_e": -2.55, "work_function_eV": 4.1, "largest_move_of_a_slab_atom_Å": 1.48, "the_last_copy_is_bonded": "C to 4 Al and 1 Cu", "the_last_copy's_wavenumbers_cm-1": "375 552 679", "structure_Å": "C 6.38 10.64 -0.53; C 1.42 7.63 0.18; C 6.49 1.67 -0.04; C 10.20 6.42 -0.83; C 0.23 0.88 0.02; C 9.67 3.10 -0.52; C 3.85 4.64 0.12; C 5.12 7.83 -0.15; C 2.84 6.29 -2.14; C 0.68 11.03 -0.36; C 7.03 5.05 0.00; C 0.88 4.04 -0.36"}}], "denser_layers": "With 13 copies PET-MAD's relaxations left no such layer: two copies came within bonding distance (22 starts); one of the slab's atoms left its site (10 starts). DFT didn't try that count. So the last row is where the search ended, and a real layer may saturate before or after it.", "unevenness": "In rev-vdW-DF2 these counts lie above patches of a thinner and a denser layer: 3 (0.22 eV a cell), 6 (0.19 eV a cell), 9 (0.33 eV a cell). Either the copies gather into islands, or the denser layer rebuilds the face, or the cell or the search missed a lower arrangement.", "doubts": ["Some of these results are doubtful; see the notes after them."], "notes_on_the_results": {"doubts": ["With 1, 3, 6, 9, 12 in the cell, atoms of the slab move by up to 1.5 Å, which the listed structures don't show. So those energies include a lifting of atoms or a rebuilding of the face, which wasn't searched for itself. They can lie several eV a cell above the lowest, so no further copy's energy is listed between such a row and the next."]}, "run_times": ["a search for a fragment's layers with the learned potential PET-MAD (90 atoms): 2,331 s on 16 vCPUs (Intel Xeon).", "anneals by molecular dynamics, and relaxations with a learned potential, and not DFT, 5 runs (73 to 84 atoms): 101 to 158 s each on one shared H100.", "relaxations with a learned potential, and not DFT, 5 runs (73 to 84 atoms): 1 to 2 s each on one shared H100.", "rev-vdW-DF2 relaxation of a slab in our DFT code, 19 runs (72 to 84 atoms): 36 to 215 s each on 16 vCPUs (AMD EPYC, Intel Xeon).", "rev-vdW-DF2 single point on a slab in our DFT code, with a search for lower electronic states, 7 runs (72 to 84 atoms): 13 to 389 s each on 16 vCPUs (AMD EPYC, Intel Xeon).", "r²SCAN+rVV10 single point on a slab in our DFT code, with a search for lower electronic states, 6 runs (72 to 84 atoms): 93 to 247 s each on 16 vCPUs (AMD EPYC, Intel Xeon).", "optB88-vdW single point on a slab in our DFT code, with a search for lower electronic states, 6 runs (72 to 84 atoms): 31 to 76 s each on 16 vCPUs (AMD EPYC, Intel Xeon).", "RPBE single point on a slab in our DFT code, with a search for lower electronic states, 6 runs (72 to 84 atoms): 27 to 75 s each on 16 vCPUs (AMD EPYC, Intel Xeon).", "rev-vdW-DF2 force constants of an adsorbate by finite differences in our DFT code, 5 runs (73 to 84 atoms): 64 to 206 s each on 16 vCPUs (AMD EPYC, Intel Xeon)."]}